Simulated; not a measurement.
{"formula": "CuMn3O8", "space_group": "R-3m", "property": "band gap", "method": {"name": "HSE06, without phonons or spin–orbit coupling", "program": "dft", "known_error": "In our tests on 44 magnetic insulators of 3d metals, HSE06 missed the measured gap, mostly an edge of absorption, by 0.7 eV on average, and was usually too wide."}, "notes": ["Whether the gap is direct is judged in the zone of the magnetic cell, which is twice as large as the crystal's primitive cell and folds its bands.", "HSE06 can hold up moments and open a false gap in a compound that is really a metal, as many with one d electron or a mixed valence are.", "The remaining notes are on the crystal's structure and ground state.", "r²SCAN binds monovalent Cu in oxides too weakly against divalent Cu and the metal, by about 0.1 eV for each Cu atom in our test against measurement. So it makes Cu₂O unstable against CuO and Cu, though the real one is stable.", "r²SCAN+U can choose the wrong magnetic order, or give one to a crystal that really has none."], "caution": "The crystal's structure or ground state is in some doubt; see the notes after the results.", "values": {"band_gap_eV": 0.98, "gap_type": "indirect", "least_direct_gap_eV": 1.08, "sizes_of_the_largest_moments_within_atomic_spheres_μB": {"Mn": 2.64, "Cu": 0.52, "O": 0.25}}, "structure": {"cell": {"a": 5.687, "c": 14.069}, "sites": [["Cu", "3a", 0, 0, 0], ["Mn", "9d", 0.5, 0, 0.5], ["O", "6c", 0, 0, 0.2357], ["O", "18h", 0.1487, 0.8513, 0.0899]], "relaxed_in": "r²SCAN+U (U = 1.7 eV on Mn)", "starting_structure": "a calculated one from the Alexandria database"}, "ground_state": {"method": "r²SCAN+U", "program": "dft", "energy_above_hull_meV_per_atom": 141, "band_gap_eV": 0.0, "magnetic_order": "antiferromagnetic"}, "notes_on_the_results": {"notes": ["The structure was relaxed as a metal's, since r²SCAN+U leaves it no gap.", "The remaining notes are on the crystal's structure and ground state.", "Another structure of this formula, one from the Materials Project in space group R-3m too but with its atoms arranged differently, lies 9 meV per atom below the crystal.", "In its magnetic order, a distortion strains the crystal by up to 1.2% and shifts atoms by up to 0.05 Å, which is averaged out in the structure that is given.", "The crystal comes out as a metal with its U, which suits insulators: a U favours moments, and an order of charges or orbitals that would open a gap can be missed."]}, "run_times": {"this_property": ["HSE06 single point with band energies, 3 runs (24 atoms, 64 k-points, spin-polarised): from 2.1 min (bands at 4 k-points) to 2.2 min (bands at 5 k-points) on 16 vCPUs (AMD EPYC), summing to 6.4 min.", "PBEsol+U single point, 6 runs (24 atoms, 15 k-points, spin-polarised): 12 to 19 s each on 4 vCPUs (AMD EPYC), summing to 1.7 min.", "PBEsol+U search for the lowest filling of the orbitals (24 atoms, 15 k-points, spin-polarised, light settings): 17 s on 4 vCPUs (AMD EPYC).", "Together these used 1.8 vCPU-hours."]}}